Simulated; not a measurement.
{"material": "amorphous Hf₇₀La₃₀ oxynitride with 50% N", "nominal_atomic_percent": {"Hf": 28.23, "La": 12.1, "N": 29.84, "O": 29.84}, "how_its_cells_were_made": "The learned potential PET-MAD-S 1.6 cooled 6 melts of about 101 atoms (starting temperature 4400 to 4500 K) at 97 to 99 K/ps, with its pressure corrected to DFT's, to 45% of their starting temperature, and then to 300 K in a few ps. VASP, in r²SCAN+rVV10 without spin, then relaxed each glass's atoms and volume at 0 K. Springs kept the hot anions from pairing. So fast a quench leaves more disorder than a real glass has, and the composition may really crystallise or unmix.", "cell": "Number 5 of 6. One cell's values scatter about the glass's.", "atoms_in_the_cell": {"Hf": 29, "La": 12, "N": 30, "O": 31}, "structure": {"method": "A learned potential's quench, last relaxed in r²SCAN+rVV10 by our DFT code.", "cubic_cell_side_angstrom": 11.403, "positions_angstrom": {"Hf": [[8.06, 4.93, 5.87], [3.08, 1.55, 9.91], [1.04, 10.24, 10.88], [8.72, 7.93, 8.51], [1.39, 3.34, 3.73], [0.13, 10.0, 7.66], [7.38, 9.25, 2.26], [4.29, 0.63, 3.87], [5.75, 0.83, 0.59], [2.17, 9.46, 4.33], [9.85, 6.92, 0.05], [6.08, 6.73, 4.1], [8.83, 3.51, 0.19], [1.32, 6.24, 2.16], [3.54, 4.67, 0.53], [6.97, 1.1, 5.49], [8.97, 9.52, 5.05], [1.55, 0.4, 2.16], [2.82, 6.13, 4.86], [1.82, 1.45, 5.88], [4.75, 3.92, 5.83], [2.9, 8.14, 7.25], [9.37, 5.29, 2.93], [6.63, 6.5, 0.5], [9.87, 5.15, 9.03], [10.6, 8.94, 2.23], [5.74, 9.07, 6.07], [8.23, 10.91, 7.81], [4.41, 0.34, 7.0]], "La": [[6.5, 3.47, 2.56], [5.61, 9.64, 9.7], [10.16, 2.22, 7.05], [2.32, 4.39, 7.95], [1.58, 7.16, 10.08], [3.92, 8.47, 1.36], [0.62, 3.11, 0.2], [6.64, 2.39, 9.04], [5.89, 6.2, 8.54], [11.03, 6.78, 5.97], [9.79, 1.37, 3.45], [9.1, 11.32, 11.11]], "N": [[5.61, 10.9, 5.1], [2.46, 1.56, 3.79], [4.16, 7.85, 5.5], [2.8, 3.54, 10.34], [2.29, 7.68, 3.33], [9.22, 3.42, 2.27], [6.4, 10.37, 0.87], [8.88, 8.58, 1.12], [10.75, 6.71, 2.04], [2.72, 6.5, 0.58], [4.93, 0.85, 10.12], [1.93, 0.68, 0.05], [1.88, 6.44, 6.64], [7.24, 8.48, 4.66], [10.51, 7.16, 9.39], [7.31, 1.99, 0.18], [2.86, 1.55, 7.81], [4.99, 1.99, 5.42], [7.49, 5.34, 3.82], [2.73, 3.86, 5.6], [6.41, 0.38, 7.62], [6.67, 8.37, 7.81], [0.08, 2.37, 5.11], [8.8, 0.14, 5.85], [9.7, 9.18, 7.08], [10.52, 4.89, 10.99], [5.59, 4.79, 0.67], [2.07, 4.22, 1.91], [8.8, 6.11, 7.38], [6.09, 7.58, 2.21]], "O": [[1.6, 9.08, 8.7], [5.42, 7.62, 10.74], [8.17, 9.8, 9.54], [4.84, 4.04, 7.83], [9.04, 10.33, 3.13], [0.39, 0.39, 6.93], [8.83, 1.06, 8.79], [11.04, 10.69, 9.53], [1.03, 5.43, 4.08], [8.26, 3.99, 9.55], [0.26, 8.39, 0.32], [4.25, 9.81, 7.6], [2.97, 11.12, 5.52], [2.83, 9.31, 10.97], [4.91, 1.64, 2.22], [7.97, 6.79, 10.2], [0.38, 2.01, 2.31], [10.06, 2.0, 11.22], [0.65, 10.39, 3.45], [11.28, 4.12, 8.06], [11.22, 10.75, 1.12], [10.37, 8.32, 4.26], [6.16, 5.62, 6.14], [3.61, 6.89, 8.65], [8.39, 5.61, 1.06], [4.58, 5.25, 4.1], [7.46, 1.61, 3.66], [9.86, 5.04, 4.93], [3.25, 10.5, 2.78], [1.25, 9.06, 6.12], [7.81, 3.0, 6.41]]}}, "density": {"method": "The volume that VASP's r²SCAN+rVV10 gave after the learned potential's quench.", "known_error": "It was 4% from the measured density (root mean square) in 45 oxide glasses and dense films.", "g_per_cm3": 8.69}, "thermal_conductivity": {"method": "Calculated by the harmonic theory of Allen and Feldman, in r²SCAN+rVV10 without spin, by our plane-wave PAW DFT code. That relaxed the cell's atoms again at its volume, to 0.003 eV/Å, and found its force constants by perturbation theory, at 500 eV and Γ. They were interpolated to 4×4×4 wavevectors, with the long-ranged forces of the Born charges. A mode's diffusivity sums its couplings to the others by the heat flux, and we gave that sum's delta function a Gaussian's standard deviation of 0.96 meV, which is four spacings of the lower half of the modes. The modes have Bose–Einstein statistics, and the structure is frozen at every temperature. Anharmonicity, the long free paths of sound waves, any electrons' heat and a film's interfaces are left out.", "known_error": "It usually reads low, and it failed its check on films. For about 55 bulk oxide glasses at room temperature, it gave a median 0.8 of the measured value, and 0.65 to 1.1 for eight in ten. About a quarter of those were measured as diffusivities, which we multiplied by our own heat capacities. For 19 oxide and nitride films the median was 0.8 too, but that range was 0.5 to 1.6, and it predicted the changes between one laboratory's films no better than assuming none. In–Zn and In–Ga–Zn oxides read 0.45 to 0.75, and no oxide of Hf or Zr could be checked. Other temperatures are nearly unchecked, and the cold values can be much lower still, as Si₃N₄'s was at 100 K.", "at_300_k_w_per_m_k": 0.751, "along_x_y_and_z_at_300_k_w_per_m_k": [0.733, 0.779, 0.741], "by_temperature_w_per_m_k": {"100 K": 0.415, "150 K": 0.543, "200 K": 0.637, "250 K": 0.704, "300 K": 0.751, "400 K": 0.809, "500 K": 0.841, "600 K": 0.861}}, "dielectric_response": {"method": "Perturbation theory in r²SCAN+rVV10 by our DFT code, on a shifted 2×2×2 mesh, with the ions' part from the harmonic modes at Γ. One soft mode can dominate that part in a cell.", "known_error": "These weren't themselves checked against measurements. In 356 oxide cells both constants were a median 2% above those of a method in VASP, whose static constant erred by about 25% against measured oxides. That one was 1.6 to 1.8 times too high for five of nine films with much La or Zr, and only 0.4 to 0.6 of the four highest measured constants, those of Nb₂O₅, SrTa₂O₆, LaLuO₃ and a bismuth borate.", "electronic_dielectric_constant": 5.76, "static_dielectric_constant": 24.5, "mean_born_charges_e": {"Hf": 4.52, "La": 4.24, "N": -3.28, "O": -2.7}}, "run_times": ["r²SCAN+rVV10 relaxation, perturbation theory with a field and Allen–Feldman sums in our DFT code (102 atoms): 1,067 s on 16 vCPUs (AMD EPYC)."]}